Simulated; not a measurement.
{"formula": "SrClF", "space_group": "P4/nmm", "property": "phonon spectrum", "method": {"name": "harmonic phonons by finite displacements in r²SCAN", "program": "Our DFT code for the forces and phonopy 4.13 for the interpolation, with our own scripts for the force constants and sums", "known_error": "In our tests of r²SCAN on insulators without moments, the highest optical frequency at Γ, without any longitudinal shift, was typically 1.3% from the measured one (91 crystals) and the entropy at 298 K 1.2% (62), with nine in ten within about 6 and 4%, but one soft polar mode was 30% too low."}, "notes": ["The force constants are from frozen waves at 10 distinct wavevectors, on a superlattice that is at least 16 Å across.", "The LO–TO splitting is from Born charges and ε∞ found by perturbation theory in our DFT code with r²SCAN.", "The optical frequencies at Γ are without the shift of the longitudinal modes.", "The sums over the modes are given whether or not the crystal survives to each temperature, and leave out anharmonicity and thermal expansion.", "An instability between the calculated wavevectors could be missed, as could a weak one to a uniform strain.", "The Debye temperature is that of a Debye spectrum with the same mean frequency, and can lie far from the usual one, which rests on the sound waves.", "The dispersion's lines are in the reciprocal axes of the conventional cell, and run from Γ up to the wave that doubles the primitive cell. A point with * is interpolated, which is least sure for the lowest branches, and can make a real mode imaginary. At ζ = 0 the longitudinal modes have their shift for that direction.", "The remaining notes are on the crystal's structure and ground state.", "The gap of a halide in r²SCAN is typically 25 to 35% too narrow, by our tests."], "values": {"has_imaginary_modes": false, "highest_frequency_cm-1": 377, "optical_frequencies_at_gamma_cm-1": [107, 107, 133, 133, 145, 162, 165, 165, 194, 230, 230, 242, 295, 295, 314], "highest_longitudinal_frequency_at_gamma_cm-1": 376, "frequencies_at_zone_boundary_cm-1": {"Z": [49, 49, 85, 89, 89, 121, 134, 134, 167, 167, 191, 222, 230, 230, 242, 295, 295, 377], "R": [87, 87, 97, 97, 118, 118, 140, 140, 181, 181, 189, 189, 264, 264, 267, 267, 295, 295], "X": [95, 95, 105, 105, 134, 134, 141, 141, 159, 159, 186, 186, 264, 264, 265, 265, 299, 299], "A": [103, 103, 120, 120, 127, 127, 164, 164, 169, 169, 170, 170, 207, 207, 256, 256, 328, 328], "M": [107, 107, 112, 112, 121, 121, 161, 161, 169, 169, 180, 180, 207, 207, 254, 254, 331, 331]}, "dispersion_cm-1": {"(ζ, 0, 0)": {"ζ = 0": [0, 0, 0, 107, 107, 133, 145, 162, 162, 165, 165, 194, 230, 242, 295, 295, 314, 323], "ζ = 1/8*": [29, 29, 49, 107, 118, 134, 143, 150, 162, 166, 169, 193, 233, 243, 293, 293, 311, 320], "ζ = 1/4*": [56, 57, 92, 107, 132, 135, 136, 149, 156, 166, 168, 191, 241, 247, 286, 287, 303, 314], "ζ = 3/8*": [78, 83, 104, 118, 130, 131, 137, 148, 156, 163, 175, 189, 252, 255, 276, 276, 298, 306], "ζ = 1/2": [95, 95, 105, 105, 134, 134, 141, 141, 159, 159, 186, 186, 264, 264, 265, 265, 299, 299]}, "(ζ, ζ, 0)": {"ζ = 0": [0, 0, 0, 107, 107, 133, 145, 162, 162, 165, 165, 194, 230, 242, 295, 295, 314, 323], "ζ = 1/8*": [40, 41, 67, 118, 118, 131, 140, 147, 162, 167, 171, 193, 227, 244, 285, 295, 309, 322], "ζ = 1/4": [74, 77, 110, 125, 126, 134, 141, 142, 158, 161, 173, 196, 221, 249, 258, 281, 314, 323], "ζ = 3/8*": [95, 104, 110, 119, 120, 131, 154, 157, 162, 165, 178, 187, 212, 224, 252, 263, 326, 328], "ζ = 1/2": [107, 107, 112, 112, 121, 121, 161, 161, 169, 169, 180, 180, 207, 207, 254, 254, 331, 331]}, "(0, 0, ζ)": {"ζ = 0": [0, 0, 0, 107, 107, 133, 133, 162, 165, 165, 194, 209, 230, 230, 242, 295, 295, 376], "ζ = 1/8*": [16, 16, 26, 105, 105, 133, 133, 157, 165, 165, 193, 212, 230, 230, 242, 295, 295, 376], "ζ = 1/4*": [31, 31, 51, 100, 100, 134, 134, 145, 166, 166, 192, 217, 230, 230, 242, 295, 295, 376], "ζ = 3/8*": [43, 43, 73, 93, 93, 130, 134, 134, 167, 167, 192, 221, 230, 230, 242, 295, 295, 377], "ζ = 1/2": [49, 49, 85, 89, 89, 121, 134, 134, 167, 167, 191, 222, 230, 230, 242, 295, 295, 377]}}, "density_of_states": {"bin_width_cm-1": 20, "percent_of_modes": [0, 1, 2, 3, 8, 9, 15, 10, 12, 8, 2, 4, 8, 5, 5, 5, 3, 0, 0]}, "mean_frequency_cm-1": 181, "mean_frequency_by_element_cm-1": {"Sr": 131, "Cl": 153, "F": 259}, "debye_temperature_of_the_mean_frequency_K": 347, "widest_gap_cm-1": 0, "zero_point_energy_meV_per_atom": 33.6, "vibrational_free_energy_meV_per_atom": {"50 K": 33, "100 K": 30, "200 K": 13, "298 K": -15, "600 K": -143, "1000 K": -372}, "vibrational_entropy_J_per_K_mol_atoms": {"50 K": 2.6, "100 K": 9.9, "200 K": 22.7, "298 K": 31.6, "600 K": 48.4, "1000 K": 61.0}, "isochoric_heat_capacity_J_per_K_mol_atoms": {"50 K": 6.2, "100 K": 14.9, "200 K": 21.4, "298 K": 23.2, "600 K": 24.5, "1000 K": 24.8}, "isochoric_specific_heat_at_298_K_J_per_g_K": 0.49, "mean_on_site_force_constant_N_per_m": {"Sr": 103, "Cl": 52, "F": 79}, "rms_displacement_along_one_axis_at_298_K_Å": {"Sr": 0.092, "Cl": 0.111, "F": 0.102}, "rms_displacement_along_one_axis_at_0_K_Å": {"Sr": 0.042, "Cl": 0.058, "F": 0.062}, "rms_displacement_by_axis_at_298_K_Å": {"Sr": {"c": 0.098, "perpendicular to c": 0.089}, "Cl": {"c": 0.108, "perpendicular to c": 0.112}, "F": {"c": 0.106, "perpendicular to c": 0.1}}}, "structure": {"origin_choice": 2, "cell": {"a": 4.124, "c": 6.98}, "sites": [["Sr", "2c", 0.25, 0.25, 0.2002], ["Cl", "2c", 0.25, 0.25, 0.6453], ["F", "2a", 0.75, 0.25, 0]], "relaxed_in": "r²SCAN", "starting_structure": "a measured one from the Crystallography Open Database"}, "ground_state": {"method": "r²SCAN", "program": "our DFT code", "energy_above_hull_meV_per_atom": 0, "magnetic_order": "none"}, "repeats": [{"of": "harmonic phonons", "report": ["VASP repeated the harmonic phonons with r²SCAN, on our DFT code's structure, at all its wavevectors. The Born charges and ε∞ are our DFT code's.", "Stability of the harmonic phonons in r²SCAN: no mode is imaginary at the wavevectors that were calculated, and the interpolation finds none between them, though it can miss a weak instability to a uniform strain.", "At Γ the optical modes are at 107 (×2), 133 (×2), 145, 162, 164 (×2), 194, 230 (×2), 239, 295 (×2) and 313 cm⁻¹. That is without the field of a longitudinal wave, with which the highest is 375 cm⁻¹. The whole spectrum's top is 376 cm⁻¹.", "On the zone's boundary, where a wave doubles the cell, the lowest mode at each point is 49 cm⁻¹ at Z, 87 cm⁻¹ at R, 95 cm⁻¹ at X, 103 cm⁻¹ at A and 107 cm⁻¹ at M. The softest has 76% of its kinetic energy on Sr and 15% on F, and moves the atoms mostly perpendicular to c.", "The spectrum has no gap wider than 6 cm⁻¹.", "The mean frequency is 181 cm⁻¹. By element it is 131 for Sr, 153 for Cl and 258 for F. At 298 K the root-mean-square displacement along one axis, averaged over all directions, is 0.092 Å for Sr, 0.111 Å for Cl and 0.102 Å for F.", "The zero-point energy is 33.6 meV per atom, and the vibrational free energy, with it, is −15 meV per atom at 298 K, −143 at 600 K and −372 at 1000 K. At 298 K the entropy is 31.7 and the heat capacity at constant volume 23.2 J/(K·mol of atoms), which is 93% of 3R. These leave out anharmonicity and thermal expansion.", "For this check both codes moved the atoms by about 0.025 Å, and not the first run's 0.003, so our test by energy that the electrons kept their state is looser. VASP's energy at rest isn't tested, since the codes' energies can't be compared.", "VASP repeated the forces on our DFT code's structure."], "run_times": {"this_calculation": ["Our DFT code, r²SCAN single point, 19 runs: from 13 s (6 atoms, 128 k-points) to 25 s (12 atoms, 4×4×4 k-mesh) on 4 vCPUs (Intel Xeon), summing to 6.5 min.", "Our DFT code, r²SCAN single point, 17 runs (24 atoms, 32 k-points): 6 to 28 s each on 16 vCPUs, summing to 4.9 min.", "phonopy, phonon spectrum and thermal properties from given force constants (6 atoms): 2 s on 4 vCPUs (AMD EPYC)."]}}], "notes_on_the_results": {"notes": ["The zone's boundary is listed only where a wave doubles the cell. The softest mode there has 76% of its kinetic energy on Sr and 15% on F, and moves the atoms mostly perpendicular to c.", "The spectrum has no gap wider than 6 cm⁻¹."]}, "run_times": {"this_property": ["Our DFT code, r²SCAN single point, 20 runs: from 9 s (6 atoms, 128 k-points) to 25 s (12 atoms, 64 k-points) on 4 vCPUs (AMD EPYC), summing to 5.6 min.", "Our DFT code, r²SCAN single point, 17 runs (24 atoms, 32 k-points): 12 to 18 s each on 16 vCPUs (AMD EPYC), summing to 3.9 min.", "Our DFT code, r²SCAN DFPT permittivity and Born charges with their ground state (6 atoms, 72 k-points, further k-points of its own for the field's response): 10 s on 4 vCPUs (AMD EPYC).", "phonopy, phonon spectrum and thermal properties from given force constants (6 atoms): 2 s on 4 vCPUs (AMD EPYC).", "phonopy, phonon density of states from given force constants (6 atoms): 2 s on 4 vCPUs (AMD EPYC).", "phonopy, phonon dispersion from given force constants (6 atoms): 3 s on 4 vCPUs (AMD EPYC).", "Together these used 86 vCPU-minutes."]}}